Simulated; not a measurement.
{"formula": "LiGe", "space_group": "I4_1/a", "property": "surface energy and work function", "of": {"face": "(1 0 1)", "terminations": ["half a plane of Li, with Ge at 0.47 Å and 2 Li at 0.75 Å beneath it as cut", "half a plane of Li, with Li at 0.18 Å, Ge at 0.66 Å and Ge at 0.93 Å beneath it as cut"]}, "method": {"name": "r²SCAN on a slab", "program": "dft", "known_error": "In our r²SCAN tests, work functions were 0.2 eV too low on average and up to 0.7 (37 faces of 16 crystals), and five elements' mean surface energies within 21% of measurement; compounds' are untested."}, "notes": ["The surface stress is rough: in our test on one face of a metal, it went from 0.8 to 1.9 N/m with the mesh and the thickness.", "The cut leaves half of one plane on each side, and a face that ends in a whole plane can have very different values.", "The slab's two sides differ, so its energy and stress are their means, and any pair of numbers is in the order of the terminations.", "The slab is bare and stoichiometric. A learned potential (PET-OMat) chose its cut and starting positions, from which r²SCAN relaxed it, with its middle held. A reconstruction may have been missed, and no other thickness was tried."], "caution": "Some of these results are doubtful; see the notes after them.", "values": {"mean_surface_energy_J_per_m2": 0.69, "work_function_eV": [3.74, 3.8], "mean_tensile_surface_stress_averaged_over_directions_N_per_m": 0.6, "outer_atoms_move_out_from_slab_middle_A": [{"Li": 0.06}, {"Li": -0.25}]}, "structure": {"origin_choice": 2, "cell": {"a": 9.741, "c": 5.757}, "sites": [["Li", "16f", 0.0796, 0.115, 0.428], ["Ge", "16f", 0.1072, 0.0516, 0.891]], "relaxed_in": "r²SCAN", "starting_structure": "a measured one from the Crystallography Open Database", "slab": {"atoms": 96, "thickness_A": 14.9, "surface_cell": {"a": 7.46, "b": 14.93, "gamma": 98.6}}}, "ground_state": {"method": "r²SCAN", "program": "dft", "energy_above_hull_meV_per_atom": 0, "magnetic_order": "none"}, "notes_on_the_results": {"notes": ["Relaxing moves Li atoms by up to 1.1 Å, so the values are of a face that has rearranged, and may no longer end as it was cut.", "The cut breaks 25.4 Li–Ge (2.66 to 3.05 Å), 3.6 Ge–Ge (2.54 Å) and 3.6 Li–Li (2.85 to 3.05 Å) bonds per nm², besides 14.5 Li–Li (3.13 to 3.18 Å) and 4.5 Li–Ge (3.16 Å) contacts, for the two new faces together.", "Another cut of this face gives 0.67 J/m², as the mean of its two sides."]}, "run_times": {"this_property": ["The learned potential PET-OMat, first guess at the structure, which DFT may not use (16 atoms): 17 s on 4 vCPUs (AMD EPYC).", "The learned potential PET-OMat, screening and relaxations of candidate slabs, 3 runs (at most 112 atoms): from 82 s (1 face) to 4.5 min (14 faces) on 16 vCPUs (AMD EPYC), summing to 7.8 min.", "r²SCAN relaxation in a fixed cell, 4 runs (cell with vacuum): from 54 s (32 atoms, 49 k-points, 7 steps) to 4.1 min (96 atoms, 15 k-points, 7 steps) on 16 vCPUs (AMD EPYC), summing to 7.4 min.", "r²SCAN single point, 8 runs: from 22 s (16 atoms, 10×10×10 k-mesh) to 3.6 min (96 atoms, 32 k-points, cell with vacuum) on 16 vCPUs (AMD EPYC), summing to 10 min.", "Together these used 6.8 vCPU-hours.", "These runs were for 4 cuts of its faces together."]}}